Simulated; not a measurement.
{"material": "amorphous Nd₀.₆Al₀.₄O₁.₅ on InAlAs₂", "family": "amorphous insulators on silicon, germanium and other cubic channels", "design": {"channel": "InAlAs2", "host": "Nd", "guest": "Al", "share": 0.4, "nitrogen": 0}, "what": "one cell of amorphous Nd₀.₆Al₀.₄O₁.₅", "formula": "Al16Nd24O60", "method": "Quenched from the melt with the learned potential PET-MAD, which also gave the vibrations, and relaxed with its cell in r²SCAN (our DFT code). The gap with vibrations is from one snapshot, so its difference from the gap at rest is noisy. A gap is at Γ. It passes over one filled level for every 20 anions, and up to as many empty ones that are spread over fewer than ten atoms. The optical permittivity is from r²SCAN in VASP.", "check_against_measurements": {"summary": "This method failed its check, against internal photoemission from one group on 12 channels and photoemission from seven groups on silicon. Between channels, a change in the insulator's conduction edge over the channel's valence edge was 0.68 eV off (root mean square), where 0.5 was allowed and predicting no change gives 0.70. A change of insulator was 0.69 eV off for electrons, against 0.64, and 0.87 for holes, against 0.92. Without silica, both were about twice as far off as predicting no change. Against internal photoemission, the conduction edges of insulators other than silica lay 0.5 eV too low on silicon, on average, and 0.5 eV too high on germanium. Barriers for holes were 0.7 eV too high on average, and Al₂O₃'s and HfO₂'s on silicon 0.9 to 2.3 eV too high. Nine of the alloy channels weren't compared, SiGe among them. The channel's gap, which the barrier for electrons subtracts, is unchecked, as are the density, the permittivity and the bonds.", "properties": {}}, "known_limit": "Where our DFT code holds a lanthanide's 4f shell in the core, it uses pslibrary's PAW files with an added f projector. That projector was set by agreement with VASP, so a repeat in VASP isn't wholly independent.", "caveats": ["The learned potential treated Nd as La. DFT has Nd with its 4f shell in the core, so the edges leave out any 4f levels.", "By our own rule, a cell is partly crystallised if its cations' strongest Bragg peak is over half a perfect crystal's. Glassy ones have 0.15 to 0.4 of it, and some lie between.", "The hybrid's gaps of these glasses can miss those of real films by about 2 eV either way. Silica's is 9.9 eV against a measured 8.9 (Afanas'ev and Stesmans, 2000)."], "quench_ps": 14.1, "partly_crystallised": false, "density_g_cm3": 5.434, "optical_permittivity_zz": 3.567, "gap_ev": {"r2scan": 4.373, "hse06": 5.33, "dielectric_dependent_pbe0": 6.337, "dielectric_dependent_pbe0_with_vibrations": 5.839}, "cations": {"Al": {"anions_around": 4.0, "median_bond_angstrom": 1.762}, "Nd": {"anions_around": 6.75, "median_bond_angstrom": 2.449}}, "largest_force_left_ev_angstrom": 0.039, "structure_from_learned_potential": {"lattice_angstrom": [[11.59, 0.0, 0.0], [0.0, 11.59, 0.0], [0.0, 0.0, 11.59]], "sites_fractional": [["O", 0.2655, 0.5702, 0.0127], ["Al", 0.3549, 0.2356, 0.842], ["Nd", 0.3735, 0.734, 0.8956], ["O", 0.4517, 0.1393, 0.7802], ["Al", 0.7899, 0.3763, 0.5926], ["O", 0.5395, 0.6094, 0.9414], ["Nd", 0.7621, 0.4923, 0.0619], ["Al", 0.4447, 0.4653, 0.4786], ["O", 0.2419, 0.2628, 0.7413], ["Nd", 0.4371, 0.4658, 0.0768], ["Nd", 0.6267, 0.0046, 0.3064], ["O", 0.7177, 0.0754, 0.6572], ["O", 0.187, 0.2408, 0.4008], ["O", 0.8469, 0.0181, 0.4075], ["O", 0.6039, 0.5729, 0.1739], ["Nd", 0.9233, 0.5474, 0.7536], ["O", 0.7894, 0.3266, 0.4507], ["O", 0.7836, 0.7464, 0.7182], ["Nd", 0.0888, 0.8229, 0.5033], ["O", 0.6761, 0.8981, 0.5111], ["O", 0.3878, 0.6, 0.2519], ["Al", 0.277, 0.6304, 0.3484], ["O", 0.1561, 0.517, 0.6458], ["O", 0.0342, 0.5002, 0.0895], ["O", 0.7713, 0.4579, 0.8636], ["O", 0.9547, 0.0709, 0.1282], ["O", 0.2111, 0.8517, 0.8461], ["O", 0.6068, 0.3513, 0.1125], ["O", 0.0223, 0.3964, 0.8639], ["Nd", 0.5507, 0.1877, 0.6109], ["Nd", 0.0597, 0.0829, 0.3332], ["Nd", 0.2862, 0.8795, 0.1916], ["O", 0.4385, 0.899, 0.8067], ["O", 0.2618, 0.7789, 0.3648], ["O", 0.5526, 0.709, 0.6344], ["O", 0.9612, 0.8602, 0.8653], ["Nd", 0.3726, 0.1684, 0.3264], ["O", 0.1235, 0.2801, 0.0641], ["Al", 0.2434, 0.1899, 0.082], ["Nd", 0.6369, 0.7659, 0.0855], ["O", 0.326, 0.2923, 0.1629], ["O", 0.0145, 0.8858, 0.2865], ["O", 0.2627, 0.7684, 0.6037], ["Nd", 0.9344, 0.8857, 0.0676], ["Al", 0.2734, 0.6178, 0.6235], ["O", 0.7707, 0.5248, 0.6105], ["Nd", 0.4297, 0.8355, 0.4827], ["Nd", 0.7082, 0.6876, 0.507], ["Al", 0.7913, 0.995, 0.5501], ["O", 0.0834, 0.6353, 0.8856], ["Nd", 0.1114, 0.3289, 0.5777], ["Nd", 0.5051, 0.0282, 0.9581], ["O", 0.4298, 0.0047, 0.5808], ["Al", 0.9001, 0.3722, 0.3571], ["O", 0.8806, 0.7517, 0.4084], ["O", 0.3307, 0.5714, 0.4841], ["Nd", 0.2223, 0.4554, 0.8332], ["Nd", 0.6239, 0.8769, 0.7291], ["O", 0.418, 0.9659, 0.3197], ["O", 0.8306, 0.4708, 0.2647], ["O", 0.1481, 0.5773, 0.2997], ["O", 0.7755, 0.8861, 0.2138], ["Nd", 0.808, 0.2534, 0.8318], ["Al", 0.9046, 0.8329, 0.7251], ["O", 0.8812, 0.3039, 0.0389], ["O", 0.6583, 0.8908, 0.9369], ["Al", 0.1214, 0.617, 0.0324], ["O", 0.0246, 0.7417, 0.6902], ["Nd", 0.6319, 0.3499, 0.3214], ["Al", 0.0862, 0.7757, 0.8286], ["Nd", 0.1572, 0.3821, 0.2583], ["Al", 0.6385, 0.2049, 0.0938], ["Al", 0.5312, 0.6237, 0.2946], ["Al", 0.8686, 0.8851, 0.3343], ["O", 0.4038, 0.3702, 0.893], ["O", 0.569, 0.7636, 0.3293], ["O", 0.9119, 0.9358, 0.6189], ["O", 0.6705, 0.1687, 0.9521], ["Al", 0.8851, 0.1999, 0.1532], ["O", 0.2239, 0.078, 0.1882], ["O", 0.5677, 0.5388, 0.4171], ["Nd", 0.5701, 0.5128, 0.7517], ["O", 0.8323, 0.6822, 0.0901], ["O", 0.4342, 0.8473, 0.0638], ["O", 0.9226, 0.3445, 0.6588], ["O", 0.7429, 0.1858, 0.2033], ["Al", 0.0171, 0.3682, 0.0097], ["O", 0.9638, 0.2641, 0.2689], ["O", 0.3086, 0.142, 0.9556], ["O", 0.355, 0.5883, 0.7485], ["O", 0.5716, 0.1709, 0.4037], ["Nd", 0.2902, 0.9973, 0.7136], ["O", 0.0939, 0.7465, 0.1043], ["O", 0.4269, 0.3625, 0.3705], ["Nd", 0.9608, 0.6389, 0.2518], ["O", 0.6865, 0.3185, 0.6886], ["O", 0.1481, 0.0003, 0.5003], ["O", 0.4788, 0.4028, 0.609], ["O", 0.0218, 0.4241, 0.4249], ["O", 0.5316, 0.1097, 0.1474]]}, "structure_after_r2scan": {"lattice_angstrom": [[11.464, -0.149, -0.134], [-0.149, 11.333, 0.278], [-0.134, 0.278, 11.426]], "sites_fractional": [["O", 0.2675, 0.5764, 0.0155], ["Al", 0.3429, 0.2373, 0.8417], ["Nd", 0.3877, 0.7354, 0.8891], ["O", 0.4278, 0.139, 0.769], ["Al", 0.8005, 0.3736, 0.5821], ["O", 0.5493, 0.606, 0.9535], ["Nd", 0.7513, 0.5, 0.055], ["Al", 0.4436, 0.4548, 0.4926], ["O", 0.2217, 0.2754, 0.7492], ["Nd", 0.4338, 0.4684, 0.0834], ["Nd", 0.628, 0.0149, 0.2921], ["O", 0.7054, 0.0654, 0.6598], ["O", 0.1788, 0.2427, 0.4119], ["O", 0.8299, 0.0154, 0.3976], ["O", 0.6033, 0.5655, 0.1871], ["Nd", 0.9298, 0.5604, 0.7441], ["O", 0.7853, 0.3119, 0.4455], ["O", 0.8084, 0.7363, 0.7193], ["Nd", 0.0982, 0.8149, 0.492], ["O", 0.6599, 0.8906, 0.5194], ["O", 0.3882, 0.5872, 0.2568], ["Al", 0.2806, 0.6299, 0.3485], ["O", 0.1469, 0.529, 0.6494], ["O", 0.0335, 0.5031, 0.0986], ["O", 0.7676, 0.4704, 0.8549], ["O", 0.9498, 0.0669, 0.1283], ["O", 0.2277, 0.8575, 0.8502], ["O", 0.6018, 0.3533, 0.1046], ["O", 0.011, 0.4033, 0.8661], ["Nd", 0.5508, 0.1883, 0.6108], ["Nd", 0.0576, 0.0811, 0.3315], ["Nd", 0.2901, 0.8878, 0.1814], ["O", 0.4548, 0.8956, 0.7763], ["O", 0.2699, 0.781, 0.3602], ["O", 0.569, 0.6799, 0.6626], ["O", 0.972, 0.8728, 0.8638], ["Nd", 0.3622, 0.1553, 0.3605], ["O", 0.1297, 0.2899, 0.0639], ["Al", 0.25, 0.1954, 0.0907], ["Nd", 0.6337, 0.7677, 0.1003], ["O", 0.3297, 0.298, 0.1765], ["O", 0.0126, 0.8826, 0.2965], ["O", 0.277, 0.7754, 0.5992], ["Nd", 0.9325, 0.8782, 0.0664], ["Al", 0.2767, 0.6205, 0.626], ["O", 0.8151, 0.5263, 0.5799], ["Nd", 0.4398, 0.8494, 0.4796], ["Nd", 0.705, 0.6806, 0.5148], ["Al", 0.7773, 0.9973, 0.545], ["O", 0.0809, 0.6398, 0.8912], ["Nd", 0.1099, 0.3391, 0.5789], ["Nd", 0.507, 0.0269, 0.939], ["O", 0.4085, 0.0372, 0.5434], ["Al", 0.8947, 0.3606, 0.3499], ["O", 0.8726, 0.7412, 0.4089], ["O", 0.3313, 0.5664, 0.4903], ["Nd", 0.2135, 0.4599, 0.8436], ["Nd", 0.6459, 0.8573, 0.7409], ["O", 0.4256, 0.9661, 0.3114], ["O", 0.82, 0.4587, 0.2536], ["O", 0.1505, 0.58, 0.2934], ["O", 0.7692, 0.8857, 0.2078], ["Nd", 0.8154, 0.2722, 0.8316], ["Al", 0.92, 0.8432, 0.7192], ["O", 0.8739, 0.3083, 0.039], ["O", 0.6631, 0.8894, 0.9392], ["Al", 0.1248, 0.6251, 0.0419], ["O", 0.0443, 0.7609, 0.6891], ["Nd", 0.6263, 0.3488, 0.316], ["Al", 0.0962, 0.7859, 0.8365], ["Nd", 0.1582, 0.3824, 0.2579], ["Al", 0.6332, 0.2077, 0.0792], ["Al", 0.5315, 0.6157, 0.3052], ["Al", 0.8623, 0.8802, 0.3327], ["O", 0.3977, 0.3727, 0.8973], ["O", 0.5692, 0.7591, 0.3356], ["O", 0.9066, 0.9474, 0.6094], ["O", 0.6627, 0.1792, 0.9349], ["Al", 0.8789, 0.1945, 0.1515], ["O", 0.2194, 0.0803, 0.2019], ["O", 0.5725, 0.5289, 0.4325], ["Nd", 0.5598, 0.4973, 0.7699], ["O", 0.8322, 0.685, 0.0988], ["O", 0.4367, 0.8463, 0.0569], ["O", 0.9283, 0.3251, 0.6562], ["O", 0.7351, 0.1847, 0.1983], ["Al", 0.0127, 0.3743, 0.0153], ["O", 0.9646, 0.2577, 0.2663], ["O", 0.3119, 0.1414, 0.9669], ["O", 0.3522, 0.5873, 0.7567], ["O", 0.5736, 0.1667, 0.4023], ["Nd", 0.2871, 0.9911, 0.6925], ["O", 0.1022, 0.7621, 0.101], ["O", 0.4299, 0.3496, 0.3891], ["Nd", 0.9533, 0.6199, 0.2672], ["O", 0.6893, 0.3286, 0.6789], ["O", 0.154, 0.996, 0.5036], ["O", 0.4632, 0.3882, 0.6288], ["O", 0.0122, 0.4351, 0.4099], ["O", 0.5338, 0.0962, 0.1249]]}, "run_times": ["r²SCAN and HSE06 on the channel's crystal in our DFT code (8 atoms): 322 s on 16 vCPUs (Intel Xeon).", "melt, quench and vibrations of the glass with PET-MAD, 6 runs (100 atoms): 2,372 to 2,527 s each on 4 vCPUs (AMD EPYC).", "r²SCAN relaxation of the glass in our DFT code, 6 runs (100 atoms): 138 to 593 s each on 16 vCPUs (AMD EPYC, Intel Xeon).", "levels of the glass in our DFT code, once with HSE06 and twice with dielectric-dependent PBE0, 6 runs (100 atoms): 225 to 535 s each on 16 vCPUs (AMD EPYC, Intel Xeon).", "melt and quench of the insulator on the channel with PET-MAD, 10 runs (245 atoms): 503 to 3,992 s each on 16 vCPUs (AMD EPYC, Intel Xeon).", "r²SCAN relaxation of the stack in our DFT code, 10 runs (245 atoms): 330 to 932 s each on 16 vCPUs (Intel Xeon)."]}